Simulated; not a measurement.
{"formula": "Ca3Ag2", "space_group": "Immm", "property": "orbital make-up of the electronic states", "method": {"name": "r²SCAN, with Löwdin's projections of the states", "program": "our DFT code", "known_error": "In our tests on 61 crystals, our DFT code and VASP agreed within 0.05 eV on a centre and 1 point on a share nine times in ten, but another choice of orbitals often changes a share by 10 to 60% of itself, and typically moves a centre by 0.1 eV, or by 0.3 for an early metal's d and 0.7 for a metal's p."}, "notes": ["Our DFT code projects the states on free atoms' orbitals, made orthogonal by Löwdin's method, and our own script averages over energy, so counts and shares are approximate.", "A shell's centre is the mean energy of the middle 80% of its filled states, over all its element's atoms, and its marks are the means around their 10% and 90% points. Its count includes its share of the bonds, so a formally empty shell has one too.", "Energies are from the Fermi level, and states are counted down to −12 eV. A shell may have gaps between its marks, so its centre is a mean and needn't be a level. Weight in a distant band can pull a mark far out, and the centre too.", "Densities of states are of both spins, and are converged to about 5%, except beside narrow peaks and in dips. Those at the Fermi level are averaged over about 0.1 eV, so beside a steep edge they take in its tail.", "The empty d shell of Ca is projected on for the shares, and not for the counts.", "The d shell of Ca is wide enough to take in part of the neighbours' states, so its weight at the Fermi level can be too high."], "caution": "Some of these results are doubtful; see the notes after them.", "values": {"filled_shells": {"Ag 4d": {"electrons_per_atom": 9.9, "centre_eV": -5.05, "lower_mark_eV": -5.6, "upper_mark_eV": -4.6}}, "states_at_the_fermi_level_per_eV_per_atom": 0.7, "mean_states_per_eV_per_atom_in_ranges_from_the_fermi_level": {"−1.5 to 0 eV": 0.44, "−0.3 to 0 eV": 0.6, "0 to 0.3 eV": 0.77, "0 to 1.5 eV": 0.99}, "shares_at_the_fermi_level_percent": {"Ca 3d": 53, "Ag 4d": 2, "the rest": 45}, "states_at_the_fermi_level_per_eV_per_atom_of_its_element": {"Ca 3d": 0.63, "Ag 4d": 0.03}}, "structure": {"cell": {"a": 4.614, "b": 6.803, "c": 9.298}, "sites": [["Ca", "2a", 0, 0, 0], ["Ca", "4j", 0.5, 0, 0.3001], ["Ag", "4h", 0, 0.2029, 0.5]], "relaxed_in": "r²SCAN", "starting_structure": "a calculated one from the Alexandria database"}, "ground_state": {"method": "r²SCAN", "program": "our DFT code", "energy_above_hull_meV_per_atom": 46, "magnetic_order": "none"}, "notes_on_the_results": {"notes": ["Within 1.5 eV of the Fermi level the density of states, per eV and atom and averaged over about 0.1 eV, is highest (1.30) at +1.20 eV. Within 1.5 eV of the Fermi level it is lowest (0.34) at −1.20 eV.", "The rest of the states lies in shells that aren't named, such as most elements' outer s, or in no orbital, as between the atoms. At the Fermi level it is so large that the named shells are a poor description. Most metals' empty p shells aren't projected on, so their neighbours' counts and shares take in part of that weight.", "The remaining notes are on the crystal's structure and ground state.", "Another structure of this formula, one built by analogy in space group R-3, lies 46 meV per atom below the crystal."]}, "run_times": {"this_property": ["Our DFT code, r²SCAN single point with density of states, 2 runs (5 atoms, 9×9×9 k-mesh, 17×17×17 k-mesh for the density of states): 20 to 33 s each on 16 vCPUs (Intel Xeon).", "Of these, the runs added for the analysis of the shells (methods run: r²SCAN) used 5.3 vCPU-minutes.", "Of these, the runs added for the analysis of the Fermi level (methods run: r²SCAN) used 8.8 vCPU-minutes.", "A calculation may also rest on runs that weren't added for it."]}}